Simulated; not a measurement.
{"step": "cyclo[CCHCHCHCH]* → cyclo[CCCHCHCH]* + H*", "face": "Al₃Ti(110)", "about": "Part of a network of reactions for the thermal atomic layer deposition of Al3Ti on itself. The slab was cut from the crystal at rev-vdW-DF2's lattice (a = 3.833, c = 8.610 Å), and is 8.1 Å thick, with its lowest 57% of atoms held and Al outermost. In rev-vdW-DF2 it had the lowest surface energy of 23 endings of 9 low-index faces that aren't polar, each in its smallest cell, at chemical potentials midway between those of the film's equilibria with its two neighbouring solids. In rev-vdW-DF2's tests of this slab with Cl, CO and an adatom, a finer k-mesh than the energies' moved an energy of adsorption by up to 0.03 eV (1.9%), a wider cell (where the site was the same) by 0.007 eV (0.5%), and more held layers by 0.07 eV (4.5%), where the percentages are of those energies' mean size.", "method": "Plane-wave PAW DFT in our DFT code. rev-vdW-DF2 made the structures and vibrations, from starts that learned potentials proposed, and r²SCAN+rVV10, optB88-vdW and RPBE are single points on those structures. optB88-vdW is close kin to rev-vdW-DF2, so their agreement shows little, and RPBE has no dispersion, so it binds large fragments too weakly. A star marks what is adsorbed. Each fragment is alone in its cell on a clean face, where a film that grows is crowded and rough. Energies are electronic, with no zero-point energy unless they say so. The slab is Al66Ti18, with its lowest 48 atoms held, in a cell of 1.40 nm² by 25 Å, with a dipole correction. Its k-mesh is 2×2 shifted for structures and 3×3 shifted for energies, which are extrapolated from a Gaussian smearing of 0.2 eV. Each energy had a search for lower electronic states. rev-vdW-DF2's also tested for a magnet, and the other methods have spin only where it found one. Wavenumbers are with the slab held still, so by the reduced mass the stretch of a bond to one of its atoms is too low, by up to about half where that atom is much the lighter. Reactants and products are each at their lowest found, and apart, from runs that aren't among those timed here. Atoms count as bonded within 1.22 times the sum of their covalent radii plus 0.1 Å, and hollows of different stacking aren't told apart.", "search": "The learned potential PET-MAD began 18 scans and 40 guesses with the bonds half made, and refined the lowest, which it also tried at 24 other places. Another learned potential climbed from 32 copies of the lowest tops. DFT tried 4 of the lowest paths, and a lower one may exist. Moves between sites and conformers are taken to be faster than the step. One calculator jumped between all these structures, which is the likely cause of any warning on its trajectory's energy.", "known_errors": ["Against 15 barriers of small molecules on Ru, Rh, Ir and NiAl, derived from measurements (three are those of functionals that match molecular beams, one of them RPBE), the mean absolute error was 0.41 eV (46% of the mean size) in rev-vdW-DF2, 0.50 (55%) in r²SCAN+rVV10, 0.35 (39%) in optB88-vdW and 0.16 (18%) in RPBE. On average rev-vdW-DF2 put the 7 from the gas 0.56 eV (77%) too low, the 5 splittings on the surface 0.29 eV (31%) too low and the 3 recombinations 0.28 eV (22%) too high. In rev-vdW-DF2, 29 differences between them of over 0.2 eV (0.87 on average) were 58% off, and 86% had the right sign. So rev-vdW-DF2 missed our pass mark (0.2 eV and 25%, with differences under 50% off and 85% right in sign). RPBE met it. Trends between faces are barely tested. No measured case had a halogen, a precursor or a large ligand, or was on Mo or a silicide.", "A random 162 steps were searched again on PET-MAD alone, about three times as hard and from another seed. In rev-vdW-DF2 its top was over 0.1 eV lower (about 14% of a typical barrier) in 24, and that much higher in 11. Only 10 of the lower ones were converged saddles that lead to the products, and those were at most 0.5 eV lower.", "As a test of the program alone, VASP made r²SCAN+rVV10 single points on the same structures for 1099 steps of smaller fragments without spin. Its barriers differed from our DFT code's by a mean 0.004 eV (0.6% of their mean size), and by at most 0.03."], "outcome": "The top is a saddle that was converged on DFT's forces, with a negative curvature along its mode. DFT relaxations from its two sides gave the structures before and after it. Those could stop at 0.05 eV/Å, so either may be a shelf and no true minimum.", "top_above_the_reactants_eV": {"rev-vdW-DF2": 0.92, "r²SCAN+rVV10": 1.07, "optB88-vdW": 0.99, "RPBE": 1.23, "range": "0.31 eV, 29% of their mean size (0.15 eV without RPBE)"}, "reaction_energy_eV": {"rev-vdW-DF2": -0.14, "r²SCAN+rVV10": -0.17, "optB88-vdW": -0.07, "RPBE": 0.19, "range": "0.36 eV, 253% of their mean size (0.10 eV without RPBE)", "signs": "differ, but only by RPBE's"}, "rates": {"about": "By transition-state theory, at kT/h over the highest in free energy of the top and the two sides, with no tunnelling, diffusion or count of equivalent paths. Where two fragments meet, a constant is per site, and is to be multiplied by both coverages. The adsorbate's atoms vibrate harmonically on a rigid slab, with imaginary modes and those under 50 cm⁻¹ raised to that, which understates the entropy of what is loosely bound.", "°C": [200, 300, 400], "forward": {"rev-vdW-DF2_zero_point_change_to_the_top_eV": -0.18, "rev-vdW-DF2_prefactor_over_the_top_at_300_°C_per_s": "4.2e+12", "log10_rate_constant_per_s": {"rev-vdW-DF2": [4.7, 6.1, 7.1], "r²SCAN+rVV10": [3.1, 4.8, 6.0], "optB88-vdW": [3.9, 5.5, 6.6], "RPBE": [1.4, 3.4, 4.8], "range": [3.3, 2.7, 2.3], "range_without_RPBE": [1.6, 1.3, 1.1]}}, "backward": {"rev-vdW-DF2_zero_point_change_to_the_top_eV": -0.03, "rev-vdW-DF2_prefactor_over_the_top_at_300_°C_per_s": "1.9e+13", "log10_rate_constant_per_s": {"rev-vdW-DF2": [2.2, 4.2, 5.6], "r²SCAN+rVV10": [0.3, 2.6, 4.2], "optB88-vdW": [2.2, 4.2, 5.6], "RPBE": [2.4, 4.4, 5.7], "range": [2.1, 1.8, 1.5], "range_without_RPBE": [1.9, 1.6, 1.4]}}}, "in_rev-vdW-DF2": {"apart": {"cyclo[CCHCHCHCH]*": "C to 2 Al; C to 1 Al", "cyclo[CCCHCHCH]*": "C to 2 Al and 1 Ti (×2); C to 1 Al (×2)", "H*": "H to 2 Al and 1 Ti"}, "along_the_path": {"before": {"eV_against_the_top_on_the_structures_mesh": -0.72, "parting_C8–H9_Å": 1.09, "bonded": "C to 2 Al and 1 Ti; C to 1 Al (×2)"}, "top": {"eV_against_the_top_on_the_structures_mesh": 0.0, "parting_C8–H9_Å": 1.39, "bonded": "C to 1 Al and 1 Ti (×2); H to 1 Ti"}, "after": {"eV_against_the_top_on_the_structures_mesh": -0.53, "parting_C8–H9_Å": 2.29, "bonded": "C to 1 Al and 1 Ti; C to 1 Al (×2); H to 2 Al and 1 Ti"}}, "at_the_top": {"bonds_to_the_slab_Å": {"C1–Al(s)": [1.98], "C1–Ti(s)": [2.37], "C8–Al(s)": [2.02], "C8–Ti(s)": [2.49], "H9–Ti(s)": [1.94]}, "own_bonds_Å": {"C1–C2": 1.42, "C2–H3": 1.09, "C2–C4": 1.42, "C4–H5": 1.09, "C4–C6": 1.39, "C6–H7": 1.09, "C1–C8": 1.46, "C6–C8": 1.46, "C8–H9": 1.39}, "bader_charge_e": -2.08, "bader_charges_e": {"C1": -0.88, "C2": -0.1, "H3": 0.03, "C4": -0.04, "H5": 0.04, "C6": -0.05, "H7": 0.03, "C8": -0.76, "H9": -0.35}, "work_function_eV": {"clean": 4.3, "with_it": 4.12}, "d_band_centre_of_the_bonded_atoms_when_clean_eV": 1.23, "largest_move_of_a_slab_atom_Å": 0.34, "wavenumbers_cm-1": "625i 92 100 187 197 214 333 525 556 664 754 794 821 858 889 1003 1048 1071 1108 1189 1265 1289 1356 1426 3081 3098 3117", "structure_Å": "C1 0.00 0.00 1.01; C2 -0.49 0.74 2.13; H3 -1.55 0.94 2.34; C4 0.59 1.04 3.00; H5 0.51 1.58 3.94; C6 1.77 0.55 2.45; H7 2.77 0.66 2.86; C8 1.45 -0.07 1.16; H9 1.99 0.97 0.40; Ti(s) 0.77 0.74 -1.10; Al(s) -0.76 -1.57 0.08; Al(s) 2.26 -1.63 0.18"}}, "run_times": ["a search for a fragment's poses with the learned potential PET-MAD (93 atoms): 605 s on 16 vCPUs (Intel Xeon).", "a search for a step's saddles with the learned potential PET-MAD (93 atoms): 654 s on 16 vCPUs (Intel Xeon).", "rev-vdW-DF2 search for a saddle and its ends in our DFT code, with the learned potential PET-MAD choosing the steps, 2 runs (93 atoms): 705 to 1,178 s each on 16 vCPUs (AMD EPYC, Intel Xeon).", "rev-vdW-DF2 relaxation of a slab in our DFT code (84 atoms): 22 s on 16 vCPUs (AMD EPYC).", "rev-vdW-DF2 single point on a slab in our DFT code, with a search for lower electronic states, 3 runs (84 to 93 atoms): 16 to 414 s each on 16 vCPUs (AMD EPYC, Intel Xeon).", "r²SCAN+rVV10 single point on a slab in our DFT code, with a search for lower electronic states, 2 runs (84 to 93 atoms): 87 to 165 s each on 16 vCPUs (AMD EPYC, Intel Xeon).", "optB88-vdW single point on a slab in our DFT code, with a search for lower electronic states, 2 runs (84 to 93 atoms): 23 to 34 s each on 16 vCPUs (AMD EPYC).", "RPBE single point on a slab in our DFT code, with a search for lower electronic states, 2 runs (84 to 93 atoms): 21 to 44 s each on 16 vCPUs (AMD EPYC, Intel Xeon).", "searches for saddles and their ends with a learned potential, and not DFT (93 atoms): 26 s on one shared H100.", "rev-vdW-DF2 force constants of an adsorbate by finite differences in our DFT code, 2 runs (93 atoms): 408 to 543 s each on 16 vCPUs (AMD EPYC, Intel Xeon)."]}